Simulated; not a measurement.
{"formula": "Ca3MgIn2", "space_group": "P4/mmm", "property": "optical response and colour of a metal", "method": {"name": "r²SCAN", "program": "dft", "known_error": "In our tests on 21 metals, its reflectance near 633 nm missed the measured one by 4 percentage points in the median, but by 19 to 28 in copper, TiN and AuAl₂, and in an earlier test by 38 in VN."}, "notes": ["The spectrum is that of independent particles, without local fields or spin–orbit coupling. The free electrons' damping isn't calculated, but taken as 0.1 eV. The transitions between bands are smeared by 0.1 eV, and their lifetimes, which would smooth peaks and dips, are left out.", "A reflectance is a flat surface's at normal incidence, and the colour is that of its mirror reflection in daylight. They and ε are means over polarisations. The film is free-standing and has that mean ε, and the sunlight is AM1.5G. The sphere is far smaller than the wavelength, and a value for a range is a mean over photon energy.", "The lowest plasmon is taken as the first energy at which ε₁ rises through zero with an ε₂ under 2, or under 5 if that zero is sharp. The strongest peak of energy loss can lie far higher. Over 8 eV ε₁ often grazes zero, so the plasmon can be many eV wide, and another zero could have counted. Its energy hasn't been tested against measurement."], "caution": "The crystal's structure or ground state is in some doubt; see the notes after the results.", "structure": {"cell": {"a": 3.861, "c": 11.743}, "sites": [["Ca", "1a", 0, 0, 0], ["Ca", "2g", 0, 0, 0.323], ["Mg", "1d", 0.5, 0.5, 0.5], ["In", "2h", 0.5, 0.5, 0.1654]], "relaxed_in": "r²SCAN", "starting_structure": "a calculated one from the Alexandria database"}, "values": {"unscreened_plasma_energy_of_free_electrons_eV": 5.3, "least_unscreened_plasma_energy_over_polarisations_eV": 5.18, "polarisation_of_plasmon_and_onset": "none, as they are those of the mean ε", "lowest_plasmon_eV": 10.44, "interband_onset_eV": null, "reflectance_percent": {"450 nm": 58, "550 nm": 61, "633 nm": 59, "650 nm": 60}, "permittivity_at_633_nm": {"ε1": -6.3, "ε2": 13}, "interband_ε2": {"0.5 eV": 50, "0.75 eV": 23, "1 eV": 21, "1.25 eV": 15, "1.5 eV": 11, "2 eV": 12, "3 eV": 7.2, "5 eV": 3.5}, "plasmonic_quality_−ε1/ε2_at_633_nm": 0.5, "colour_CIELAB": {"L*": 82, "a*": -2, "b*": 2, "C*": 3}, "sunlight_absorbed_by_an_opaque_piece_percent": 32, "daylight_through_a_10_nm_film_percent": 34, "width_of_hyperbolic_range_eV": 0.0, "absorption_of_a_small_sphere_in_water_um2_per_um3": {"400 to 700 nm": 27, "700 to 1350 nm": 6.6}, "mean_interband_ε2_from_800_to_2500_nm": 22}, "ground_state": {"method": "r²SCAN", "program": "dft", "energy_above_hull_meV_per_atom": 25, "magnetic_order": "none"}, "notes_on_the_results": {"notes": ["The free electrons' plasma energy is 5.30 eV (5.4 across c and 5.2 along c). With the transitions between bands, the lowest plasmon lies at 10.44 eV, where the mean ε₁ rises through zero and ε₂, with the free electrons' part, is 0.27.", "The mean ε₂ of the transitions between bands is already over 1 at 0.3 eV, the lowest energy that is looked at, so no onset is given. A clear window, in which it stays under 1 just above the plasmon, is looked for only where the plasmon lies under 5 eV.", "At 633 nm, depending on the polarisation, it reflects 58% across c and 60% along c, a contrast of 2 points.", "The absorption of a small sphere of it in water has no strong, clear peak between 0.5 and 5 eV, but rises to 130 μm² per μm³ by 5 eV. The sphere's plasmon needs ε₁ near −3.5 and a small ε₂.", "The remaining notes are on the crystal's structure and ground state.", "Another structure of this formula, one from Alexandria in space group Cmmm, lies 11 meV per atom below the crystal."]}, "run_times": {"this_property": ["r²SCAN single point with independent-particle optics (6 atoms, 384 k-points, 192-point k-mesh for the optics, 98 bands, k·p interpolation between the k-points): 43 s on 4 vCPUs (AMD EPYC)."]}}